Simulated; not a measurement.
{"material": "ZrO2 with Ba on 6.25% of the cation sites and compensating vacancies on 3.12% of the O sites, as a (001) film at 0% biaxial strain", "series": ["ZrO2 with n Ba on cation sites and n anion vacancies, in a cell of 32 formula units, as a (001) film at 0% strain: the number n changes", "Fluorite oxides with 2 Ba on cation sites and 2 anion vacancies, in a cell of 32 formula units, as a (001) film at 0% strain: the host changes", "ZrO2 with 2 X on cation sites and 2 anion vacancies, in a cell of 32 formula units, as a (001) film at 0% strain: the element X changes", "ZrO2 with 2 Ba on cation sites and 2 anion vacancies, in a cell of 32 formula units, as a (001) film: the strain changes"], "method": "Plane-wave PAW DFT in our DFT code, with static nuclei, in a neutral periodic cell of 32 formula units, Zr30Ba2O62. Structures were searched with the learned potential PET-MAD, which also proposed the steps, and relaxed on r²SCAN+rVV10's forces at the k-point (¼, ¼, ¼). Values in r²SCAN, PBEsol and LDA are each relaxed again in that functional, on its own lattice, and HSE06's are single points on the r²SCAN+rVV10 structures. Energies, gaps and charges are taken on four k-points that include Γ, after a search for lower electronic states, which also tries spin in the main method, and in the others if the gap is narrow. A gap is between the last filled and the first empty level there, a defect's included. The smooth cutoff is centred at 570 eV, or 510 eV in HSE06. The film is a bulk cell with no surfaces, whose plane is held at this strain from the same composition's stress-free polar phase (positive is tensile). It can stretch and shear out of that plane. The polar phase's long axis is a, its polar and spacer layers alternate along b, and its polar axis is c. Space groups are those of the pure oxides. Each phase was tested for a plateau by relaxing its atoms further, towards 0.001 eV/Å, and then its cell if they moved, and any fall of over 0.5 meV per formula unit was kept. The cations are in one fixed quasi-random arrangement. Coordinations are Hoppe's effective ones, with their weighted bond lengths. PET-MAD tried each compensating vacancy or guest anion on each site in turn, separately in each stress-free phase. With several such vacancies that reaches only a few of their arrangements, so a phase's lowest one may lie several to tens of meV per formula unit under the one that is given. The search for the tetragonal phase leans against forms in which Hf and Zr lose their eighth bond, and of two searches for a sevenfold phase, one that keeps it whole is preferred to one that half collapses. Each rival phase is clamped to the same plane, in the lowest of the orientations that fit it best. The polar phase has the film's named orientation, and is listed again in its own lowest one, which is the fair match for its rivals. Lattices are in the first one's axes. The orientations that are tried follow the pure phase's shape and symmetry, so with dopants or vacancies an untried one can lie lower. The other methods keep the main one's orientations, which needn't be their lowest, as the functionals differ in how far they favour a denser one. A phase that wasn't found may last in an orientation that fits less well. Two cells' levels are lined up by the mean electrostatic potential at their O atoms. There is no vibrational, surface or interface energy.", "known_errors": ["The checks against measurements give mean differences, for r²SCAN+rVV10 unless another method is named. Our marks were set beforehand. A value's is in brackets, and changes between compositions or stresses have to be within 50% of their size, with 80% going the right way.", "The polar phase's lattice constants, against measured ones of HfO2 with Ce, Y or Zr and of ZrO2: 0.6% off on 16 values (mark 1%). This met our marks.", "The HSE06 gap, against a film of Hf0.5Zr0.5O2: 6% too high on 1 value (mark 10%). This met our marks.", "The tetragonal phase's energy over the monoclinic's at 0 K, against the heats of that change in hot HfO2 and ZrO2: 28% too high on 2 values (mark 30%); the change is 98% off. This missed our marks.", "Whether the dopants with which one lab found a high remanent polarisation (Y, La, Sr, Ba, Nd, Sm and Er) favour polar over monoclinic HfO2, at 6.25%, more than those with a low one (Al, Ga, In, Mg, Co and Ni): 42 of 42 pairs go the right way. This met our marks. The order within either group wasn't tested.", "Which way HfO2's phases move with more Y, Sr, Ba, Mg or Ce, against experiment: 5 of 6 go the right way. This met our marks. The wrong one is Mg's.", "Other dopants weren't checked, nor the effects of vacancies or strain.", "VASP's r²SCAN+rVV10 differs by 6% on 23 energies (of 36 meV per formula unit on average).", "In undoped crystals, on 33 energies (of 47 meV per formula unit on average), the differences from the RPA are 6% for r²SCAN+rVV10, 33% for r²SCAN, 13% for PBEsol, 35% for LDA and 50% for HSE06.", "A doped cell's stress-free phases are searched twice, the second time harder. So a lower form may remain.", "Another quasi-random arrangement of the dopants changed 84 energies between phases by 24% on average, and 28 meV per formula unit at most."], "doubts": ["Some of these results are doubtful; see the notes after them."], "energy_over_the_polar_phase_meV_per_formula_unit": {"monoclinic (P2₁/c)": {"r²SCAN+rVV10": -9.0, "r²SCAN": -19.7, "PBEsol": -22.5, "LDA": -11.9, "HSE06": -27.5, "methods_agree_on_the_sign": "yes"}, "antipolar orthorhombic (Pbca)": {"r²SCAN+rVV10": -21.2, "r²SCAN": -18.8, "PBEsol": -18.5, "LDA": -19.3, "HSE06": -17.4, "methods_agree_on_the_sign": "yes"}, "tetragonal (P4₂/nmc)": {"methods_agree_on_the_sign": "yes among these, but there is no value in LDA"}, "best-oriented polar": {"r²SCAN+rVV10": 0.0, "r²SCAN": 0.0, "PBEsol": 0.0, "LDA": 0.0, "HSE06": 0.0, "methods_agree_on_the_sign": "too close to tell"}}, "lowest_of_these": {"r²SCAN+rVV10": "antipolar", "r²SCAN": "monoclinic or antipolar (within 2 meV)", "PBEsol": "monoclinic", "LDA": "antipolar", "HSE06": "monoclinic"}, "changes": {"from": "ZrO2 with Ba on 6.25% of the cation sites and compensating vacancies on 3.12% of the O sites, stress-free", "the monoclinic (P2₁/c) phase's energy over that of the polar phase in the film's named orientation, in meV per formula unit": {"r²SCAN+rVV10": 2.0, "r²SCAN": 3.5, "PBEsol": 3.0, "LDA": 2.2, "HSE06": 5.0, "methods_agree_on_the_sign": "too close to tell"}, "the antipolar orthorhombic (Pbca) phase's energy over that of the polar phase in the film's named orientation, in meV per formula unit": {"r²SCAN+rVV10": 0.7, "r²SCAN": 0.2, "PBEsol": 0.2, "LDA": 0.9, "HSE06": -0.1, "methods_agree_on_the_sign": "too close to tell"}, "the tetragonal (P4₂/nmc) phase's energy over that of the polar phase in the film's named orientation, in meV per formula unit": {"methods_agree_on_the_sign": "yes among these, but there is no value in LDA", "note": "In the other case the tetragonal cell has lost many of its eighth bonds."}, "the polar phase's gap, in eV": {"r²SCAN+rVV10": 0.0, "r²SCAN": 0.0, "PBEsol": 0.0, "LDA": 0.0, "HSE06": 0.0, "methods_agree_on_the_sign": "too close to tell"}, "the polar phase's last filled and first empty levels, in eV": {"HSE06": [0.0, 0.0]}}, "phases": {"polar orthorhombic (Pca2₁)": {"search": "PET-MAD relaxed 17 starts, of which 17 kept this phase, and r²SCAN+rVV10 refined 1.", "r²SCAN+rVV10": {"a_b_c_A": [5.315, 5.056, 5.143], "angles_deg": [90.2, 90.0, 90.0], "volume_per_cation_site_A3": 34.55, "by_element": {"Ba": {"coordination": 6.8, "bond_A": 2.612, "bader_charge_e": 1.54}, "Zr": {"coordination": 6.5, "bond_A": 2.14, "bader_charge_e": 2.68}, "O": {"coordination": 3.2, "bond_A": 2.14, "bader_charge_e": -1.34}}, "mean_anion_shifts_from_fluorite_A": {"tetragonal_along_a": 0.359, "polar_along_c": 0.296, "antipolar_along_c": 0.295}, "mean_stress_in_the_plane_GPa": 0.0, "rms_shift_from_the_pure_phase_A": 0.18}, "r²SCAN": {"a_b_c_A": [5.331, 5.072, 5.16], "angles_deg": [90.1, 90.0, 90.0]}, "PBEsol": {"a_b_c_A": [5.299, 5.049, 5.131], "angles_deg": [90.1, 90.0, 90.0]}, "LDA": {"a_b_c_A": [5.254, 5.012, 5.087], "angles_deg": [90.2, 90.1, 90.0]}, "gap_eV": {"r²SCAN+rVV10": 4.15, "r²SCAN": 4.18, "PBEsol": 3.64, "LDA": 3.62, "HSE06": 5.21}, "lowest_sites_found": [{"what": "anion vacancy", "bonded_sites": ["Ba", "Zr", "Zr"], "nearest_dopant_A": 2.0, "nearest_vacancy_A": 7.0}, {"what": "anion vacancy", "bonded_sites": ["Ba", "Zr", "Zr"], "nearest_dopant_A": 2.0, "nearest_vacancy_A": 7.0}]}, "monoclinic (P2₁/c)": {"search": "PET-MAD relaxed 18 starts, of which 18 kept this phase, and r²SCAN+rVV10 refined 2.", "r²SCAN+rVV10": {"a_b_c_A": [5.315, 5.056, 5.296], "angles_deg": [98.0, 90.0, 90.0], "volume_per_cation_site_A3": 35.24, "by_element": {"Ba": {"coordination": 5.9, "bond_A": 2.579, "bader_charge_e": 1.54}, "Zr": {"coordination": 6.5, "bond_A": 2.137, "bader_charge_e": 2.67}, "O": {"coordination": 3.2, "bond_A": 2.138, "bader_charge_e": -1.34}}, "mean_stress_in_the_plane_GPa": -0.6}, "r²SCAN": {"a_b_c_A": [5.331, 5.072, 5.329], "angles_deg": [98.2, 90.0, 90.0]}, "PBEsol": {"a_b_c_A": [5.299, 5.049, 5.302], "angles_deg": [98.3, 90.0, 90.0]}, "LDA": {"a_b_c_A": [5.254, 5.012, 5.248], "angles_deg": [98.2, 90.0, 90.0]}, "gap_eV": {"r²SCAN+rVV10": 4.25, "r²SCAN": 4.22, "PBEsol": 3.68, "LDA": 3.71, "HSE06": 5.32}, "last_filled_and_first_empty_levels'_shifts_from_the_polar_phase_eV": {"HSE06": [-0.08, 0.03]}, "lowest_sites_found": [{"what": "anion vacancy", "bonded_sites": ["Ba", "Zr", "Zr"], "nearest_dopant_A": 2.1, "nearest_vacancy_A": 7.5}, {"what": "anion vacancy", "bonded_sites": ["Ba", "Zr", "Zr"], "nearest_dopant_A": 2.1, "nearest_vacancy_A": 7.5}]}, "antipolar orthorhombic (Pbca)": {"search": "PET-MAD relaxed 18 starts, of which 18 kept this phase, and r²SCAN+rVV10 refined 2.", "r²SCAN+rVV10": {"a_b_c_A": [5.315, 5.056, 5.141], "angles_deg": [90.0, 89.5, 90.0], "volume_per_cation_site_A3": 34.54, "by_element": {"Ba": {"coordination": 7.3, "bond_A": 2.645, "bader_charge_e": 1.54}, "Zr": {"coordination": 6.5, "bond_A": 2.143, "bader_charge_e": 2.68}, "O": {"coordination": 3.2, "bond_A": 2.142, "bader_charge_e": -1.34}}, "mean_stress_in_the_plane_GPa": 1.3}, "r²SCAN": {"a_b_c_A": [5.331, 5.072, 5.16], "angles_deg": [90.0, 89.4, 90.0]}, "PBEsol": {"a_b_c_A": [5.299, 5.049, 5.132], "angles_deg": [90.0, 89.4, 90.0]}, "LDA": {"a_b_c_A": [5.254, 5.012, 5.082], "angles_deg": [90.0, 89.7, 90.0]}, "gap_eV": {"r²SCAN+rVV10": 4.22, "r²SCAN": 4.23, "PBEsol": 3.71, "LDA": 3.69, "HSE06": 5.33}, "last_filled_and_first_empty_levels'_shifts_from_the_polar_phase_eV": {"HSE06": [-0.12, -0.01]}, "lowest_sites_found": [{"what": "anion vacancy", "bonded_sites": ["Ba", "Zr", "Zr"], "nearest_dopant_A": 2.0, "nearest_vacancy_A": 6.6}, {"what": "anion vacancy", "bonded_sites": ["Ba", "Zr", "Zr"], "nearest_dopant_A": 2.0, "nearest_vacancy_A": 6.6}]}, "tetragonal (P4₂/nmc)": {"search": "PET-MAD relaxed 18 starts, of which 17 kept this phase, and r²SCAN+rVV10 refined 4.", "r²SCAN+rVV10": {"a_b_c_A": [5.315, 5.056, 5.176], "angles_deg": [90.7, 89.7, 90.0], "volume_per_cation_site_A3": 34.77, "by_element": {"Ba": {"coordination": 8.0, "bond_A": 2.642, "bader_charge_e": 1.55}, "Zr": {"coordination": 6.6, "bond_A": 2.157, "bader_charge_e": 2.69}, "O": {"coordination": 3.3, "bond_A": 2.162, "bader_charge_e": -1.35}}, "mean_stress_in_the_plane_GPa": 3.4, "rms_shift_from_the_pure_phase_A": 0.41, "share_of_Hf_and_Zr_with_eight_bonds_of_those_that_vacancies_allow": 0.31}, "r²SCAN": {"a_b_c_A": [5.331, 5.072, 5.197], "angles_deg": [90.7, 89.8, 90.0]}, "PBEsol": {"a_b_c_A": [5.299, 5.049, 5.158], "angles_deg": [90.6, 89.7, 90.0]}, "gap_eV": {"r²SCAN+rVV10": 4.05, "r²SCAN": 4.06, "PBEsol": 3.55, "HSE06": 5.17}, "last_filled_and_first_empty_levels'_shifts_from_the_polar_phase_eV": {"HSE06": [0.07, 0.02]}, "lowest_sites_found": [{"what": "anion vacancy", "bonded_sites": ["Ba", "Zr", "Zr", "Zr"], "nearest_dopant_A": 2.1, "nearest_vacancy_A": 5.9}, {"what": "anion vacancy", "bonded_sites": ["Zr", "Zr", "Zr", "Zr"], "nearest_dopant_A": 4.5, "nearest_vacancy_A": 5.9}]}, "best-oriented polar": {"search": "PET-MAD relaxed 18 starts, of which 18 kept this phase, and r²SCAN+rVV10 refined 2.", "r²SCAN+rVV10": {"a_b_c_A": [5.315, 5.056, 5.143], "angles_deg": [90.2, 90.0, 90.0], "volume_per_cation_site_A3": 34.55, "by_element": {"Ba": {"coordination": 6.8, "bond_A": 2.612, "bader_charge_e": 1.54}, "Zr": {"coordination": 6.5, "bond_A": 2.14, "bader_charge_e": 2.68}, "O": {"coordination": 3.2, "bond_A": 2.14, "bader_charge_e": -1.34}}, "mean_stress_in_the_plane_GPa": 0.0}, "r²SCAN": {"a_b_c_A": [5.331, 5.072, 5.16], "angles_deg": [90.1, 90.0, 90.0]}, "PBEsol": {"a_b_c_A": [5.299, 5.049, 5.131], "angles_deg": [90.1, 90.0, 90.0]}, "LDA": {"a_b_c_A": [5.254, 5.012, 5.087], "angles_deg": [90.2, 90.1, 90.0]}, "gap_eV": {"r²SCAN+rVV10": 4.15, "r²SCAN": 4.18, "PBEsol": 3.64, "LDA": 3.62, "HSE06": 5.21}, "last_filled_and_first_empty_levels'_shifts_from_the_polar_phase_eV": {"HSE06": [0.0, 0.0]}}, "non-polar orthorhombic (Pbcn)": {"not_found": "It wasn't found without stress, so it wasn't tried as a film."}}, "r²SCAN+rVV10_structure_of_the_polar_phase": {"cell_A": [[10.631, 0.0, 0.0], [0.0, 10.112, 0.0], [-0.006, -0.032, 10.286]], "fractional_positions": {"Ba": "0.9924 0.9671 0.9922; 0.2565 0.4710 0.2398", "Zr": "0.0193 0.0126 0.4959; 0.9805 0.2444 0.2465; 0.9808 0.2470 0.7516; 0.0112 0.5210 0.0016; 0.0190 0.5083 0.4995; 0.9901 0.7404 0.2601; 0.9897 0.7338 0.7298; 0.2330 0.0200 0.2556; 0.2354 0.0070 0.7454; 0.2543 0.2337 0.9796; 0.2658 0.2395 0.5094; 0.2327 0.5111 0.7504; 0.2695 0.7472 0.0005; 0.2695 0.7434 0.4976; 0.5127 0.0160 0.0045; 0.5189 0.0098 0.5036; 0.5021 0.2365 0.2620; 0.4855 0.2452 0.7531; 0.5090 0.5109 0.9960; 0.5149 0.5152 0.4990; 0.4845 0.7484 0.2526; 0.4844 0.7444 0.7499; 0.7417 0.0122 0.2472; 0.7352 0.0136 0.7478; 0.7621 0.2479 0.0007; 0.7701 0.2442 0.5012; 0.7355 0.5125 0.2569; 0.7330 0.5117 0.7525; 0.7455 0.7373 0.0133; 0.7652 0.7466 0.5038", "O": "0.1451 0.1655 0.1330; 0.1194 0.1588 0.3775; 0.1315 0.1447 0.6241; 0.1205 0.1560 0.8649; 0.0386 0.4153 0.1731; 0.1804 0.4091 0.4699; 0.0607 0.4207 0.6954; 0.1854 0.4206 0.9471; 0.1162 0.6793 0.1126; 0.1176 0.6474 0.3797; 0.1354 0.6479 0.6221; 0.1132 0.6522 0.8684; 0.0660 0.9236 0.2350; 0.1943 0.9237 0.4514; 0.0631 0.9132 0.6932; 0.2067 0.9103 0.9200; 0.3862 0.1399 0.1246; 0.3729 0.1120 0.3748; 0.3881 0.1097 0.6257; 0.3682 0.1042 0.8719; 0.4249 0.3492 0.4228; 0.3143 0.3374 0.6934; 0.4260 0.3443 0.9313; 0.3950 0.6305 0.1149; 0.3797 0.6201 0.3810; 0.3822 0.6053 0.6265; 0.3641 0.6111 0.8725; 0.3231 0.8615 0.1748; 0.4349 0.8515 0.4269; 0.3225 0.8415 0.6773; 0.4498 0.8455 0.9272; 0.6343 0.1446 0.1281; 0.6244 0.1420 0.3795; 0.6353 0.1502 0.6274; 0.6101 0.1439 0.8797; 0.5338 0.4109 0.1780; 0.6744 0.4062 0.4262; 0.5664 0.4147 0.6829; 0.6785 0.4157 0.9295; 0.6301 0.6376 0.1323; 0.6195 0.6495 0.3787; 0.6346 0.6462 0.6286; 0.6133 0.6465 0.8778; 0.5772 0.9082 0.1735; 0.6875 0.9109 0.4274; 0.5710 0.9105 0.6771; 0.7082 0.9156 0.9322; 0.8746 0.1213 0.1287; 0.8701 0.1059 0.3763; 0.8855 0.1096 0.6223; 0.8528 0.1297 0.8642; 0.7979 0.3441 0.1831; 0.9288 0.3462 0.4260; 0.8143 0.3481 0.6737; 0.9222 0.3609 0.9233; 0.8732 0.6091 0.1257; 0.8649 0.6106 0.3758; 0.8812 0.6026 0.6242; 0.8681 0.6487 0.8793; 0.8286 0.8486 0.1711; 0.9372 0.8357 0.4505; 0.8200 0.8442 0.6866"}}, "notes_on_the_results": {"doubts": ["The cell that is listed as tetragonal is so only on average. It has distorted with the cell's own period, and only 31% of the Hf and Zr that could have eight bonds keep them. An undistorted tetragonal phase would lie higher.", "In LDA, the tetragonal phase distorted past our own limits for counting it as that phase. It ended 0.43 Å rms from the pure tetragonal phase, with 10 atoms over 0.7 Å from its sites, and 26% of the way to the antipolar phase."]}, "run_times": ["one phase's search with PET-MAD, and its r²SCAN+rVV10 relaxations in our DFT code, 5 runs (94 atoms): 1,026 to 2,397 s each on 4 vCPUs (AMD EPYC).", "one phase's search with PET-MAD, and its r²SCAN+rVV10 relaxations in our DFT code, 5 runs (94 atoms): 1,578 to 6,346 s each on 8 vCPUs (AMD EPYC).", "tighter r²SCAN+rVV10 relaxations of the phases in our DFT code, 6 runs (94 atoms): 48 to 99 s each on 8 vCPUs (AMD EPYC 9755, Intel Xeon).", "one phase's r²SCAN+rVV10 relaxations in our DFT code as a clamped film, with starts and steps from PET-MAD, 5 runs (94 atoms): 207 to 788 s each on 8 vCPUs (AMD EPYC 9755, Intel Xeon).", "r²SCAN+rVV10 single points in our DFT code, with a search for lower electronic states and Bader charges (94 atoms): 1,270 s on 8 vCPUs (AMD EPYC 9755).", "the phases, bands and saddle relaxed again in r²SCAN, in our DFT code, with steps from PET-MAD (94 atoms): 791 s on 8 vCPUs (AMD EPYC 9755).", "tighter r²SCAN relaxations of the phases in our DFT code (94 atoms): 282 s on 8 vCPUs (AMD EPYC 9755).", "r²SCAN single points in our DFT code, with a search for lower electronic states (94 atoms): 602 s on 8 vCPUs (AMD EPYC 9755).", "the phases, bands and saddle relaxed again in PBEsol, in our DFT code, with steps from PET-MAD (94 atoms): 781 s on 8 vCPUs (AMD EPYC 9755).", "tighter PBEsol relaxations of the phases in our DFT code (94 atoms): 233 s on 8 vCPUs (AMD EPYC 9755).", "PBEsol single points in our DFT code, with a search for lower electronic states (94 atoms): 154 s on 8 vCPUs (AMD EPYC 9755).", "the phases, bands and saddle relaxed again in LDA, in our DFT code, with steps from PET-MAD (94 atoms): 838 s on 8 vCPUs (AMD EPYC 9755).", "tighter LDA relaxations of the phases in our DFT code (94 atoms): 117 s on 8 vCPUs (AMD EPYC 9755).", "LDA single points in our DFT code, with a search for lower electronic states (94 atoms): 114 s on 8 vCPUs (AMD EPYC 9755).", "HSE06 single points in our DFT code, with a search for lower electronic states (94 atoms): 51 s on one H100."]}